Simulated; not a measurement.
{"step": "Si2H6* → SiH3SiH2* + H*", "face": "HfSi(210)", "about": "Part of a network of reactions for the thermal atomic layer deposition of HfSi on itself. The slab was cut from the crystal at rev-vdW-DF2's lattice (a = 6.878, b = 3.778, c = 5.234 Å), and is 6.0 Å thick, with its lowest 42% of atoms held and Si outermost. In rev-vdW-DF2 it had the lowest surface energy of 39 endings of 9 low-index faces that aren't polar, each in its smallest cell, at chemical potentials midway between those of the film's equilibria with its two neighbouring solids. In rev-vdW-DF2's tests of this slab with Cl, CO and an adatom, a finer k-mesh than the energies' moved an energy of adsorption by up to 0.004 eV (0.2%), a wider cell (where the site was the same) by 0.009 eV (0.5%), and more held layers by 0.07 eV (4.1%), where the percentages are of those energies' mean size.", "method": "Plane-wave PAW DFT in our DFT code. rev-vdW-DF2 made the structures and vibrations, from starts that learned potentials proposed, and r²SCAN+rVV10, optB88-vdW and RPBE are single points on those structures. optB88-vdW is close kin to rev-vdW-DF2, so their agreement shows little, and RPBE has no dispersion, so it binds large fragments too weakly. A star marks what is adsorbed. Each fragment is alone in its cell on a clean face, where a film that grows is crowded and rough. Energies are electronic, with no zero-point energy unless they say so. The slab is Hf24Si24, with its lowest 20 atoms held, in a cell of 1.07 nm² by 22.5 Å, with a dipole correction. Its k-mesh is 2×2 shifted for structures and 3×3 for energies, which are extrapolated from a Gaussian smearing of 0.2 eV. Each energy had a search for lower electronic states. rev-vdW-DF2's also tested for a magnet, and the other methods have spin only where it found one. Wavenumbers are with the slab held still, so by the reduced mass the stretch of a bond to one of its atoms is too low, by up to about half where that atom is much the lighter. Reactants and products are each at their lowest found, and apart, from runs that aren't among those timed here. For a metal complex that any cycle doses, a whole silane, H2, O2, O3 and N2O, that is only among the forms in which it lands from the gas. Free molecules and solids were relaxed in rev-vdW-DF2 too, in cells and meshes of their own, and each method has one cutoff for them and the slab. Atoms count as bonded within 1.22 times the sum of their covalent radii plus 0.1 Å, and hollows of different stacking aren't told apart.", "search": "The learned potential PET-MAD began 18 scans and 40 guesses with the bonds half made, and refined the lowest, which it also tried at 24 other places. Another learned potential climbed from 32 copies of the lowest tops. A second search began from a low pose of Si2H6* that DFT had relaxed. DFT tried 6 of the lowest paths, and a lower one may exist. Moves between sites and conformers are taken to be faster than the step. One calculator jumped between all these structures, which is the likely cause of any warning on its trajectory's energy.", "known_errors": ["Against 15 barriers of small molecules on Ru, Rh, Ir and NiAl, derived from measurements (three are those of functionals that match molecular beams, one of them RPBE), the mean absolute error was 0.41 eV (46% of the mean size) in rev-vdW-DF2, 0.50 (55%) in r²SCAN+rVV10, 0.35 (39%) in optB88-vdW and 0.16 (18%) in RPBE. On average rev-vdW-DF2 put the 7 from the gas 0.56 eV (77%) too low, the 5 splittings on the surface 0.29 eV (31%) too low and the 3 recombinations 0.28 eV (22%) too high. In rev-vdW-DF2, 29 differences between them of over 0.2 eV (0.87 on average) were 58% off, and 86% had the right sign. So rev-vdW-DF2 missed our pass mark (0.2 eV and 25%, with differences under 50% off and 85% right in sign). RPBE met it. Trends between faces are barely tested. No measured case had a halogen, a precursor or a large ligand, or was on Mo or a silicide.", "A random 162 steps were searched again on PET-MAD alone, about three times as hard and from another seed. In rev-vdW-DF2 its top was over 0.1 eV lower (about 14% of a typical barrier) in 24, and that much higher in 11. Only 10 of the lower ones were converged saddles that lead to the products, and those were at most 0.5 eV lower.", "As a test of the program alone, VASP made r²SCAN+rVV10 single points on the same structures for 1099 steps of smaller fragments without spin. Its barriers differed from our DFT code's by a mean 0.004 eV (0.6% of their mean size), and by at most 0.03."], "outcome": "The top is a saddle that was converged on DFT's forces, with a negative curvature along its mode. DFT relaxations from its two sides gave the structures before and after it. Those could stop at 0.05 eV/Å, so either may be a shelf and no true minimum.", "top_above_the_reactants_eV": {"rev-vdW-DF2": 0.46, "r²SCAN+rVV10": 0.5, "optB88-vdW": 0.51, "RPBE": 0.5, "range": "0.05 eV, 10% of their mean size (0.05 eV without RPBE)"}, "top_above_the_free_molecule_eV": {"rev-vdW-DF2": -1.6, "r²SCAN+rVV10": -1.66, "optB88-vdW": -1.41, "RPBE": -0.51, "range": "1.15 eV, 89% of their mean size (0.25 eV without RPBE)", "signs": "agree"}, "rates": {"about": "By transition-state theory, at kT/h over the highest in free energy of the top and the two sides, with no tunnelling, diffusion or count of equivalent paths. Where two fragments meet, a constant is per site, and is to be multiplied by both coverages. The adsorbate's atoms vibrate harmonically on a rigid slab, with imaginary modes and those under 50 cm⁻¹ raised to that, which understates the entropy of what is loosely bound.", "°C": [200, 300, 400], "forward": {"rev-vdW-DF2_zero_point_change_to_the_top_eV": -0.11, "rev-vdW-DF2_prefactor_over_the_top_at_300_°C_per_s": "9.8e+12", "log10_rate_constant_per_s": {"rev-vdW-DF2": [9.2, 9.9, 10.5], "r²SCAN+rVV10": [8.7, 9.5, 10.1], "optB88-vdW": [8.6, 9.5, 10.1], "RPBE": [8.8, 9.6, 10.2], "range": [0.6, 0.4, 0.4], "range_without_RPBE": [0.6, 0.4, 0.4]}}, "backward": {"rev-vdW-DF2_zero_point_change_to_the_top_eV": -0.05, "rev-vdW-DF2_prefactor_over_the_top_at_300_°C_per_s": "1.8e+13", "log10_rate_constant_per_s": {"rev-vdW-DF2": [6.5, 7.8, 8.6], "r²SCAN+rVV10": [5.5, 6.9, 7.9], "optB88-vdW": [6.6, 7.9, 8.7], "RPBE": [6.9, 8.1, 8.9], "range": [1.4, 1.2, 1.0], "range_without_RPBE": [1.1, 1.0, 0.8]}}, "from_the_gas": {"about": "Of an ideal gas that is trapped at every collision, and then either leaves or takes this step, on 15 sites a nm².", "collisions_per_site_and_s_at_10_Pa": [10000.0, 9300.0, 8600.0], "log10_chance_per_collision": {"rev-vdW-DF2": [0.0, 0.0, 0.0], "r²SCAN+rVV10": [0.0, 0.0, 0.0], "optB88-vdW": [0.0, 0.0, 0.0], "RPBE": [0.0, -0.2, -0.5], "range": [0.0, 0.2, 0.5], "range_without_RPBE": [0.0, 0.0, 0.0]}}}, "in_rev-vdW-DF2": {"apart": {"Si2H6*": "Si to 2 Hf (×2); H to 1 Hf (×2)", "H*": "H to 2 Hf", "SiH3SiH2*": "Si to 2 Hf and 1 Si; H to 1 Hf (×2); Si to 2 Hf"}, "along_the_path": {"before": {"eV_against_the_top_on_the_structures_mesh": -0.46, "parting_Si5–H8_Å": 1.62, "bonded": "Si to 2 Hf (×2); H to 1 Hf (×2)"}, "top": {"eV_against_the_top_on_the_structures_mesh": 0.0, "parting_Si5–H8_Å": 2.15, "bonded": "Si to 2 Hf (×2); H to 1 Hf (×2)"}, "after": {"eV_against_the_top_on_the_structures_mesh": -0.09, "parting_Si5–H8_Å": 2.66, "bonded": "Si to 2 Hf (×2); H to 1 Hf; H to 2 Hf"}}, "at_the_top": {"bonds_to_the_slab_Å": {"Si1–Hf(s)": [2.81, 2.89], "H3–Hf(s)": [1.99], "Si5–Hf(s)": [2.72, 2.8], "H8–Hf(s)": [1.97]}, "own_bonds_Å": {"Si1–H2": 1.5, "Si1–H3": 1.64, "Si1–H4": 1.5, "Si1–Si5": 2.71, "Si5–H6": 1.51, "Si5–H7": 1.51}, "bader_charge_e": -1.18, "bader_charges_e": {"Si1": 1.49, "H2": -0.64, "H3": -0.64, "H4": -0.64, "Si5": 0.99, "H6": -0.66, "H7": -0.63, "H8": -0.45}, "work_function_eV": {"clean": 4.4, "with_it": 4.79}, "d_band_centre_of_the_bonded_atoms_when_clean_eV": 1.4, "largest_move_of_a_slab_atom_Å": 0.26, "wavenumbers_cm-1": "665i 113 133 166 235 244 270 394 424 487 493 572 613 670 801 885 914 1244 1341 1483 2015 2029 2066 2084", "structure_Å": "Si1 0.00 0.00 1.70; H2 0.98 -0.88 2.42; H3 1.05 1.25 1.58; H4 -0.85 0.66 2.76; Si5 -1.84 -1.98 1.53; H6 -3.15 -1.49 2.10; H7 -1.04 -2.42 2.73; H8 -3.17 -3.51 0.79; Hf(s) -0.97 -0.85 -0.79; Hf(s) 1.15 1.67 -0.36; Hf(s) -1.66 -4.04 -0.36"}}, "run_times": ["a search for a fragment's poses with the learned potential PET-MAD (56 atoms): 236 s on 16 vCPUs (AMD EPYC).", "a search for a step's saddles with the learned potential PET-MAD, 2 runs (56 atoms): 819 to 890 s each on 16 vCPUs (Intel Xeon).", "rev-vdW-DF2 search for a saddle and its ends in our DFT code, with the learned potential PET-MAD choosing the steps, 2 runs (56 atoms): 513 to 789 s each on 16 vCPUs (AMD EPYC, Intel Xeon).", "rev-vdW-DF2 relaxation of a slab in our DFT code (48 atoms): 69 s on 16 vCPUs (Intel Xeon).", "rev-vdW-DF2 single point on a slab in our DFT code, with a search for lower electronic states, 3 runs (48 to 56 atoms): 25 to 358 s each on 16 vCPUs (AMD EPYC, Intel Xeon).", "r²SCAN+rVV10 single point on a slab in our DFT code, with a search for lower electronic states, 2 runs (48 to 56 atoms): 90 to 236 s each on 16 vCPUs (AMD EPYC, Intel Xeon).", "optB88-vdW single point on a slab in our DFT code, with a search for lower electronic states, 2 runs (48 to 56 atoms): 43 to 50 s each on 16 vCPUs (AMD EPYC).", "RPBE single point on a slab in our DFT code, with a search for lower electronic states, 2 runs (48 to 56 atoms): 24 to 29 s each on 16 vCPUs (AMD EPYC).", "searches for saddles and their ends with a learned potential, and not DFT (56 atoms): 12 s on one shared H100.", "rev-vdW-DF2 force constants of an adsorbate by finite differences in our DFT code, 2 runs (56 atoms): 272 to 429 s each on 16 vCPUs (AMD EPYC)."]}